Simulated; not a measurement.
{"formula": "NaMnO2", "space_group": "Pmmn", "property": "magnetic ground state among collinear orders", "method": {"name": "r²SCAN+U (U = 1.7 eV on Mn)", "program": "dft", "known_error": "On oxides and halides with a U in our tests, it told rightly whether a magnet has a net moment or is an antiferromagnet in 158 of 184, missed measured ordered moments by 0.3 μB on average, and gave an order to 10 of 11 that really have none. Its competing phases and elements may have used one too. Put on one zero, their energies agreed within 0.13 meV per atom in nine of ten, but about one magnetic run in fifty ended in another state."}, "notes": ["The moments are spins alone, and a site's is that within a sphere whose radius is about 0.4 of its atom's shortest bond.", "In our tests on oxides, the gap in r²SCAN with a U missed measured ones by 0.5 eV on average, and was about as often too wide as too narrow."], "caution": "Some of these results are doubtful; see the notes after them.", "values": {"magnetic_order": "antiferromagnetic", "kind_of_order_is_decided_in_this_method": true, "net_moment_μB_per_formula_unit": 0.0, "site_moments_μB": {"Mn": [3.31, -3.31]}, "list_of_orders": [{"order": "the ground state's order (spins opposed in all of the Mn–Mn pairs at 2.87 Å, half at 3.21 Å, all at 4.80 Å and all at 6.30 Å)", "energy_meV_per_magnetic_atom": -73}, {"order": "spins opposed in all of the Mn–Mn pairs at 2.87 Å, half at 3.21 Å, all at 4.80 Å and none at 6.30 Å", "energy_meV_per_magnetic_atom": -73}, {"order": "spins opposed in all of the Mn–Mn pairs at 2.87 Å, half at 3.21 Å, none at 4.80 Å and all at 6.30 Å", "energy_meV_per_magnetic_atom": -45}, {"order": "spins opposed in all of the Mn–Mn pairs at 2.87 Å, half at 3.21 Å, none at 4.80 Å and none at 6.30 Å", "energy_meV_per_magnetic_atom": -45}, {"order": "parallel spins", "energy_meV_per_magnetic_atom": 0}]}, "structure": {"origin_choice": 2, "cell": {"a": 2.865, "b": 4.772, "c": 6.306}, "sites": [["Na", "2a", 0.25, 0.25, 0.122], ["Mn", "2a", 0.25, 0.25, 0.6238], ["O", "2b", 0.25, 0.75, 0.1727], ["O", "2b", 0.25, 0.75, 0.5839]], "relaxed_in": "r²SCAN+U (U = 1.7 eV on Mn)", "starting_structure": "a measured one from the Crystallography Open Database"}, "measured": ["The measured magnetic order is antiferromagnetic, in a spatially modulated proper screw, at 5 K, by neutron diffraction, on a powder (Orlandi et al., arXiv:1807.10995, 2018).", "A real order can be non-collinear, or repeat over a longer distance than any of the few arrangements that are calculated."], "ground_state": {"method": "r²SCAN+U", "program": "dft", "energy_above_hull_meV_per_atom": 0}, "notes_on_the_results": {"notes": ["By their coarse meshes of k-points, the list's energies can be several meV off.", "Spins are opposed in all of the Mn–Mn pairs at 2.87 Å and in half at 3.19 Å. The spins form alternating (111) layers, 2.3 Å apart. The pairs that O bridges at over 140° are Mn–O–Mn at 4.77 Å (168°), all opposed.", "This is the lowest state found from 11 collinear starts. The list's distances and energies, per Mn, are from rougher runs with fewer k-points, on the structure relaxed from parallel spins. With the two compared states relaxed and with the full k-points, this state lies 75 meV per Mn below parallel spins. The list leaves out further states, from −33 up.", "The electrons with a U may settle in several states, and this is the lowest that a search found in this cell."]}}